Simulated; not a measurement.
{"formula": "In5GaSn4", "space_group": "P4/mmm", "property": "orbital make-up of the electronic states", "method": {"name": "r²SCAN, with Löwdin's projections of the states", "program": "our DFT code", "known_error": "In our tests on 61 crystals, our DFT code and VASP agreed within 0.05 eV on a centre and 1 point on a share nine times in ten, but another choice of orbitals often changes a share by 10 to 60% of itself, and typically moves a centre by 0.1 eV, or by 0.3 for an early metal's d and 0.7 for a metal's p."}, "notes": ["Our DFT code projects the states on free atoms' orbitals, made orthogonal by Löwdin's method, and our own script averages over energy, so counts and shares are approximate.", "A shell's centre is the mean energy of the middle 80% of its filled states, over all its element's atoms, and its marks are the means around their 10% and 90% points. Its count includes its share of the bonds, so a formally empty shell has one too.", "Energies are from the Fermi level, and states are counted down to −17 eV. A shell may have gaps between its marks, so its centre is a mean and needn't be a level. Weight in a distant band can pull a mark far out, and the centre too.", "Densities of states are of both spins, and are converged to about 5%, except beside narrow peaks and in dips. Those at the Fermi level are averaged over about 0.1 eV, so beside a steep edge they take in its tail.", "The rest of the states lies in shells that aren't named, such as most elements' outer s, or in no orbital, as between the atoms.", "These states are calculated without spin–orbit coupling, which would split In 5p and Sn 5p.", "The remaining notes are on the crystal's structure and ground state.", "r²SCAN puts grey tin, the reference for Sn, about 0.1 eV per atom too far below white tin, the metal (against the real difference in Mehl et al., arXiv:2010.07168). So a metal's formation energy can be about 0.1 eV too high for each Sn atom, as our fit to measured intermetallics also finds, with a wide scatter. That changes its energy above the hull only where elemental Sn is a competing phase."], "values": {"filled_shells": {"In 5s": {"electrons_per_atom": 1.3, "centre_eV": -4.55, "lower_mark_eV": -8.6, "upper_mark_eV": -1.0}, "In 5p": {"electrons_per_atom": 1.7, "centre_eV": -3.96, "lower_mark_eV": -8.9, "upper_mark_eV": -0.6}, "Ga 4s": {"electrons_per_atom": 1.4, "centre_eV": -5.1, "lower_mark_eV": -9.0, "upper_mark_eV": -1.3}, "Ga 4p": {"electrons_per_atom": 1.7, "centre_eV": -3.6, "lower_mark_eV": -8.4, "upper_mark_eV": -0.5}, "Sn 5s": {"electrons_per_atom": 1.6, "centre_eV": -6.5, "lower_mark_eV": -9.6, "upper_mark_eV": -2.0}, "Sn 5p": {"electrons_per_atom": 2.3, "centre_eV": -3.07, "lower_mark_eV": -7.4, "upper_mark_eV": -0.5}}, "states_at_the_fermi_level_per_eV_per_atom": 0.5, "mean_states_per_eV_per_atom_in_ranges_from_the_fermi_level": {"−1.5 to 0 eV": 0.48, "−0.3 to 0 eV": 0.5, "0 to 0.3 eV": 0.48, "0 to 1.5 eV": 0.49}, "shares_at_the_fermi_level_percent": {"Sn 5p": 40, "In 5p": 27, "In 5s": 13, "Ga 4p": 8, "Sn 5s": 6, "Ga 4s": 2, "the rest": 3}, "states_at_the_fermi_level_per_eV_per_atom_of_its_element": {"In 5s": 0.13, "In 5p": 0.27, "Ga 4s": 0.12, "Ga 4p": 0.39, "Sn 5s": 0.078, "Sn 5p": 0.5}}, "structure": {"cell": {"a": 4.063, "c": 15.846}, "sites": [["In", "1a", 0, 0, 0], ["In", "2g", 0, 0, 0.2028], ["In", "2g", 0, 0, 0.4049], ["Ga", "1d", 0.5, 0.5, 0.5], ["Sn", "2h", 0.5, 0.5, 0.1035], ["Sn", "2h", 0.5, 0.5, 0.3133]], "relaxed_in": "r²SCAN", "starting_structure": "a calculated one from the Alexandria database"}, "ground_state": {"method": "r²SCAN", "program": "our DFT code", "energy_above_hull_meV_per_atom": 128, "magnetic_order": "none"}, "notes_on_the_results": {"notes": ["Within 1.5 eV of the Fermi level the density of states, per eV and atom and averaged over about 0.1 eV, is highest (0.50) at −0.05 eV. Within 1.5 eV of the Fermi level it is lowest (0.42) at the lower end of that range."]}, "run_times": {"this_property": ["Our DFT code, r²SCAN single point with density of states (10 atoms, 243 k-points, 1,280-point k-mesh for the density of states): 14 s on 16 vCPUs (AMD EPYC)."]}}